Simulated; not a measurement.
{"formula": "Sr2NiRh3Sb4", "space_group": "P-4m2", "property": "orbital make-up of the electronic states", "method": {"name": "r²SCAN, with Löwdin's projections of the states", "program": "our DFT code", "known_error": "In our tests on 61 crystals, our DFT code and VASP agreed within 0.05 eV on a centre and 1 point on a share nine times in ten, but another choice of orbitals often changes a share by 10 to 60% of itself, and typically moves a centre by 0.1 eV, or by 0.3 for an early metal's d and 0.7 for a metal's p."}, "notes": ["Our DFT code projects the states on free atoms' orbitals, made orthogonal by Löwdin's method, and our own script averages over energy, so counts and shares are approximate.", "A shell's centre is the mean energy of the middle 80% of its filled states, over all its element's atoms, and its marks are the means around their 10% and 90% points. Its count includes its share of the bonds, so a formally empty shell has one too.", "Energies are from the Fermi level, and states are counted down to −12 eV, or −17 for Sb 5s and Sb 5p. A shell may have gaps between its marks, so its centre is a mean and needn't be a level. Weight in a distant band can pull a mark far out, and the centre too.", "Densities of states are of both spins, and are converged to about 5%, except beside narrow peaks and in dips. Those at the Fermi level are averaged over about 0.1 eV, so beside a steep edge they take in its tail.", "The rest of the states lies in shells that aren't named, such as most elements' outer s, or in no orbital, as between the atoms. Most metals' empty p shells aren't projected on, so their neighbours' counts and shares take in part of that weight.", "The empty d shell of Sr is projected on for the shares, and not for the counts.", "The d shell of Sr is wide enough to take in part of the neighbours' states, so its weight at the Fermi level can be too high.", "These states are calculated without spin–orbit coupling, which would split Sb 5p."], "values": {"filled_shells": {"Ni 3d": {"electrons_per_atom": 9.0, "centre_eV": -1.61, "lower_mark_eV": -2.8, "upper_mark_eV": -0.7}, "Rh 4d": {"electrons_per_atom": 8.6, "centre_eV": -2.53, "lower_mark_eV": -4.5, "upper_mark_eV": -0.9}, "Sb 5s": {"electrons_per_atom": 1.6, "centre_eV": -10.04, "lower_mark_eV": -11.3, "upper_mark_eV": -5.6}, "Sb 5p": {"electrons_per_atom": 3.6, "centre_eV": -3.61, "lower_mark_eV": -5.5, "upper_mark_eV": -0.7}}, "states_at_the_fermi_level_per_eV_per_atom": 0.55, "mean_states_per_eV_per_atom_in_ranges_from_the_fermi_level": {"−1.5 to 0 eV": 0.82, "−0.3 to 0 eV": 0.62, "0 to 0.3 eV": 0.54, "0 to 1.5 eV": 0.41}, "shares_at_the_fermi_level_percent": {"Rh 4d": 33, "Sb 5p": 29, "Ni 3d": 14, "Sr 4d": 14, "Sb 5s": 3, "the rest": 6}, "states_at_the_fermi_level_per_eV_per_atom_of_its_element": {"Sr 4d": 0.39, "Ni 3d": 0.78, "Rh 4d": 0.61, "Sb 5s": 0.047, "Sb 5p": 0.4}}, "structure": {"cell": {"a": 4.599, "c": 10.366}, "sites": [["Sr", "2g", 0, 0.5, 0.2452], ["Ni", "1a", 0, 0, 0], ["Rh", "1b", 0.5, 0.5, 0], ["Rh", "2g", 0, 0.5, 0.6231], ["Sb", "1c", 0.5, 0.5, 0.5], ["Sb", "1d", 0, 0, 0.5], ["Sb", "2g", 0, 0.5, 0.8789]], "relaxed_in": "r²SCAN", "starting_structure": "a calculated one from the Alexandria database"}, "ground_state": {"method": "r²SCAN", "program": "our DFT code", "energy_above_hull_meV_per_atom": 23, "magnetic_order": "none"}, "notes_on_the_results": {"notes": ["Within 1.5 eV of the Fermi level the density of states, per eV and atom and averaged over about 0.1 eV, is highest (1.76) at the lower end of that range. Within 1.5 eV of the Fermi level it is lowest (0.25) at +1.25 eV."]}, "run_times": {"this_property": ["Our DFT code, r²SCAN single point with density of states, 2 runs (10 atoms, 256 k-points, 1,372-point k-mesh for the density of states): 38 to 42 s each on 16 vCPUs (AMD EPYC).", "Of these, the runs added for the analysis of the shells (methods run: r²SCAN) used 11 vCPU-minutes.", "Of these, the runs added for the analysis of the Fermi level (methods run: r²SCAN) used 10 vCPU-minutes.", "A calculation may also rest on runs that weren't added for it."]}}